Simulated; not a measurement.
{"formula": "Cu2CdSiS4", "space_group": "Pmn2_1", "property": "vacancy", "of": {"defect": "Cd vacancy", "charge": 0}, "method": {"name": "r²SCAN supercell, relaxed in a fixed cell", "program": "dft", "known_error": "In 25 pure metals the vacancy's energy was 0.3 eV from the measured one on average and up to 1.1 eV off, and five vacancies other than O's in compounds with a gap were 0.2 to 1.1 eV too low; no alloy or metallic compound was checked, and of magnetic compounds only two oxides, whose O vacancies were 0.3 and 0.9 eV too high."}, "notes": ["It is in a supercell of 64 atoms that repeats every 11.8 Å.", "In the compound the chemical potential of Cd is at most its element's, and wherever it is lower, the vacancy costs less by as much.", "This functional tends to spread holes that may really be localised, with a distortion and a deep level, and no starting structure was made to localise a single one.", "Only the neutral defect was calculated, though in a crystal with a gap a charged one may cost less.", "The remaining notes are on the crystal's structure and ground state.", "r²SCAN puts Cu's and Ag's filled d levels too high, so such a compound's gap is typically 0.6 to 1.1 eV too narrow, and can close."], "caution": "Some of these results are doubtful; see the notes after them.", "structure": {"cell": {"a": 7.611, "b": 6.44, "c": 6.239}, "sites": [["Cu", "4b", 0.2484, 0.1752, 0], ["Cd", "2a", 0, 0.3468, 0.4969], ["Si", "2a", 0, 0.6809, 0.9934], ["S", "2a", 0, 0.359, 0.9042], ["S", "2a", 0, 0.7086, 0.3361], ["S", "4b", 0.2238, 0.8405, 0.8653]], "relaxed_in": "r²SCAN", "starting_structure": "a calculated one from the Materials Project"}, "values": {"formation_energy_with_its_atom_put_in_its_element_eV": 1.95, "the_same_with_no_atom_moved_eV": 2.32, "element_as": "hcp Cd (space group P6_3/mmc)", "change_of_net_moment_muB": 0.0}, "ground_state": {"method": "r²SCAN", "program": "dft", "energy_above_hull_meV_per_atom": 0, "magnetic_order": "none"}, "notes_on_the_results": {"notes": ["Relaxing moves the nearest atoms: 4 S by 0.14 Å inwards on average.", "The crystal's gap in r²SCAN is 1.44 eV, and the vacancy leaves 2.0 holes in the valence band or near it. Electrons or holes crowd the band of so small a cell, and an estimate of that, 0.16 eV, has been taken off the energy. Even so, the vacancy's energy can lie 0.5 eV from a lone one's.", "A learned potential (PET-OMat) gave DFT its first guess, and found no other low minimum by pushing the atoms around this vacancy. Four further starting structures for DFT had a new bond between two of the vacancy's anions. Those gave no clearly lower form."]}, "run_times": {"this_property": ["The learned potential PET-OMat, relaxations of a supercell with a vacancy (63 atoms, 1 defect position): 30 s on 16 vCPUs (AMD EPYC).", "r²SCAN relaxation in a fixed cell, 6 runs (8 k-points): from 28 s (63 atoms, 5 steps) to 85 s (63 atoms, 10 steps) on 16 vCPUs (AMD EPYC), summing to 5.8 min.", "r²SCAN single point, 12 runs (63 atoms): from 18 s (8 k-points) to 57 s (8 k-points, spin-polarised) on 16 vCPUs (AMD EPYC), summing to 9.2 min.", "r²SCAN single point, 2 runs (16 atoms): 10 s (32 k-points) and 16 s (64 k-points) on 4 vCPUs (AMD EPYC).", "Together these used 4.2 vCPU-hours.", "Its runs, timed or not, include those on the perfect crystal, but not any shared ones behind its element's energy."]}}